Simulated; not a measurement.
{"formula": "Li2CeP2", "space_group": "P-3m1", "property": "effective masses", "method": {"name": "r²SCAN without spin–orbit coupling or phonons, as the bare bands' conductivity masses, averaged over each edge's carriers at 300 K", "program": "The DFT code and BoltzTraP2 26.3.1"}, "notes": ["A carrier's mass is the harmonic mean over directions.", "The distance to the next band is the least at one k-point, among the states within 0.1 eV of the edge.", "A density-of-states mass gives the effective density of states at 300 K, and can lie under the conductivity mass where a band isn't parabolic.", "Spin–orbit coupling splits a degenerate valence top, and can make the holes' density-of-states mass lighter.", "The remaining notes are on the crystal's structure and ground state.", "r²SCAN leaves the 4f electron of trivalent Ce at the Fermi level, which can make an insulator a metal. A partly filled 4f shell has several states in r²SCAN, and a calculation can end in one that is up to 0.1 eV per atom above the lowest."], "caution": "Some of these results are doubtful; see the notes after them.", "structure": {"cell": {"a": 4.152, "c": 6.656}, "sites": [["Li", "2d", "1/3", "2/3", 0.3787], ["Ce", "1a", 0, 0, 0], ["P", "2d", "1/3", "2/3", 0.7687]], "relaxed_in": "r²SCAN", "starting_structure": "a calculated one from the Materials Project"}, "values": {"electron_mass_mₑ": 24, "electron_masses_by_direction_mₑ": {"in the ab plane": 29, "along c": 19}, "electron_density_of_states_mass_mₑ": 21, "effective_density_of_conduction_states_at_300_K_per_cm3": 2.4e+21, "conduction_bottom_at": "A", "distance_to_the_next_conduction_band_eV": 0.05, "hole_mass_mₑ": 1.6, "hole_density_of_states_mass_mₑ": 6.7, "effective_density_of_valence_states_at_300_K_per_cm3": 4.4e+20, "valence_top_at": "Γ", "distance_to_the_next_valence_band_eV": 0.0}, "ground_state": {"method": "r²SCAN", "program": "dft", "energy_above_hull_meV_per_atom": 10, "magnetic_order": "none"}, "notes_on_the_results": {"notes": ["Two bands meet at the valence top.", "HSE06 puts the conduction bottom at H, so the electrons' masses may differ from these.", "The conduction band may be cerium's 4f, which r²SCAN misplaces.", "The remaining notes are on the crystal's structure and ground state.", "At its size, the gap in r²SCAN is typically 20 to 40% too narrow, by our tests, and can be under half the real one.", "Its Ce comes out tetravalent, with no moment, which is doubtful in a compound without N, O, F or Cl: in our tests Ce was trivalent in all 30 such compounds that had a gap and a measured structure, though most of their formulas ask for that. So the real crystal, if it exists, may have moments on Ce, and then a narrower gap or none, whatever the method's usual error."], "on_the_method": {"known_error": "We have no test on bands as narrow as its electrons', whose masses depend strongly on the functional, and whose real carriers often hop as small polarons."}}, "run_times": {"this_property": ["r²SCAN single point with band energies, 5 runs (5 atoms, 288 k-points): from 12 s (bands at 80 k-points) to 19 s (bands at 293 k-points) on 4 vCPUs (AMD EPYC), summing to 83 s.", "BoltzTraP2, band interpolation and Boltzmann transport (5 atoms, 10 bands, 594 irreducible k-points): 24 s on 4 vCPUs (AMD EPYC).", "Together these used 7.1 vCPU-minutes."]}}